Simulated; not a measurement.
{"formula": "Cs3SbO3", "space_group": "P2_13", "property": "Pockels effect", "method": {"name": "r²SCAN perturbation theory for χ⁽²⁾, the Raman tensors and the Born charges, and r²SCAN+rVV10 finite displacements for the vibrations at Γ, in a clamped cell at 0 K and at low optical frequency", "program": "The DFT code, with our own scripts for combining those by Veithen, Gonze and Ghosez's formula", "known_error": "In our tests on ten bulk crystals with gaps over 1.5 eV in r²SCAN, a main entry was typically 16% from the measured one and 0.6 to 1.3 times it, but three or four times off against films of AlN and GaN, and other entries were rougher."}, "notes": ["r is in Voigt's notation, with x, y and z along a, b and c. Symmetry gives the entries that aren't listed, and all change sign in the inverted crystal.", "Each largest value is over all polarisations of the light and directions of the field. The field's sense, which isn't given, is the one that makes r positive, and its parts' signs follow that.", "A field E changes the refractive index n by −n³rE/2.", "A direction in square brackets is a lattice vector's.", "The values leave out spin–orbit coupling.", "The remaining notes are on the crystal's structure and ground state.", "The gap in r²SCAN+rVV10 is typically 20 to 30% too narrow, by our tests."], "caution": "The crystal's structure or ground state is in some doubt; see the notes after the results.", "structure": {"cell": {"a": 9.078}, "sites": [["Cs", "4a", 0.02, 0.02, 0.02], ["Cs", "4a", 0.2736, 0.2736, 0.2736], ["Cs", "4a", 0.7779, 0.7779, 0.7779], ["Sb", "4a", 0.5046, 0.5046, 0.5046], ["O", "12b", 0.0057, 0.2062, 0.4595]], "relaxed_in": "r²SCAN+rVV10", "starting_structure": "a measured one from the Crystallography Open Database"}, "values": {"largest_r_pm_per_V": 0.12, "largest_n3r_pm_per_V": 0.71, "largest_n3r_over_the_permittivity_along_the_field_pm_per_V": 0.09, "of_the_largest_r": {"light_polarised": "along [111]", "field": "along [111]", "electrons_part_pm_per_V": -0.09, "ions_part_pm_per_V": 0.21, "clamped_permittivity_along_the_field": 7.82, "vibrations_that_give_most": [{"frequency_cm-1": 136, "part_pm_per_V": 0.28, "kinetic_energy": "88% on O"}, {"frequency_cm-1": 93, "part_pm_per_V": -0.26, "kinetic_energy": "51% on Sb, 37% on Cs and 11% on O"}, {"frequency_cm-1": 106, "part_pm_per_V": 0.26, "kinetic_energy": "48% on Sb, 40% on Cs and 13% on O"}]}, "r_pm_per_V": {"r41": -0.1}, "electrons_parts_pm_per_V": {"r41": 0.08}, "ions_parts_pm_per_V": {"r41": -0.18}, "refractive_index": 1.808}, "ground_state": {"method": "r²SCAN+rVV10", "program": "dft", "energy_above_hull_meV_per_atom": 0, "magnetic_order": "none"}, "notes_on_the_results": {"notes": ["The electrons' response keeps r²SCAN's own gap, which is about 3.6 eV on its k-mesh, though a mesh can miss the band edges. The cell is clamped, as above its acoustic resonances, so the part that a piezoelectric strain adds is left out.", "An assumed error of 0.06 eV/Å² in the force constants could change the largest r by about 0.06 pm/V.", "The product n³r is largest for about the same light and field as r.", "The ratio of n³r to the clamped permittivity along the field is largest for about the same light and field as r.", "The remaining notes are on the crystal's structure and ground state.", "Learned potentials relaxed some other structures of this formula and put them higher, and DFT didn't calculate them, so one may still be lower."]}, "run_times": {"this_property": ["r²SCAN DFPT Raman tensors and χ⁽²⁾ with their ground state (28 atoms, 2×2×2 k-mesh, further k-points of its own for the field's response): 5.5 min on 16 vCPUs (Intel Xeon).", "r²SCAN+rVV10 finite-difference Γ-point phonons with their ground state (28 atoms, 3×3×3 k-mesh): 3.5 min on 16 vCPUs (AMD EPYC).", "r²SCAN DFPT permittivity and Born charges with their ground state (28 atoms, 3×3×3 k-mesh, further k-points of its own for the field's response): 22 s on 16 vCPUs (AMD EPYC).", "Together these used 2.5 vCPU-hours."]}}